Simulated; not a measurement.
{"formula": "YIn2", "space_group": "P6/mmm", "property": "plasma frequency and Fermi velocity", "method": {"name": "r²SCAN", "program": "The DFT code and BoltzTraP2 26.3.1", "known_error": "In our tests on 28 metals, its plasma frequencies missed the measured ones by 13% in the median and were mostly too high, most of all in the magnets Fe and FeSn, at 1.7 and 2.6 times the measured."}, "notes": ["BoltzTraP2 interpolated the bands from 560 irreducible k-points. The sums over the Fermi surface are at 300 K, without spin–orbit coupling. The plasma frequency is Drude's, unscreened. All electrons are taken to have one mean free path λ, which isn't calculated. Correlations that make electrons heavier are left out."], "caution": "The crystal's structure or ground state is in some doubt; see the notes after the results.", "values": {"plasma_frequency_eV": 4.73, "rms_fermi_velocity_1e5_m_per_s": 6.85, "resistivity_times_mean_free_path_1e-16_ohm_m2": 16.9, "lowest_plasma_frequency_eV": 4.32, "highest_plasma_frequency_eV": 5.46, "resistivity_times_mean_free_path_along_best_axis_1e-16_ohm_m2": 13.4, "resistivity_times_mean_free_path_along_worst_axis_1e-16_ohm_m2": 19.4}, "structure": {"cell": {"a": 4.934, "c": 3.582}, "sites": [["Y", "1a", 0, 0, 0], ["In", "2d", "1/3", "2/3", 0.5]], "relaxed_in": "r²SCAN", "starting_structure": "a calculated one from the Alexandria database"}, "ground_state": {"method": "r²SCAN", "program": "dft", "energy_above_hull_meV_per_atom": 48, "magnetic_order": "none"}, "notes_on_the_results": {"notes": ["The plasma frequency is 4.32 eV in the ab plane and 5.46 along c, with a root mean square of 4.73. On their own k-mesh, these sums have 0.46 states per eV and atom at the Fermi level.", "The resistivity times λ is 19.4 × 10⁻¹⁶ Ω m² in the ab plane and 13.4 along c, with a harmonic mean of 16.9.", "The remaining notes are on the crystal's structure and ground state.", "Another structure of this formula, one built by analogy with a form of LuIn₂, in space group Cmmm, lies 30 meV per atom below the crystal."]}, "run_times": {"this_property": ["r²SCAN single point with band energies, 5 runs (3 atoms, 704 k-points): from 8 s (bands at 320 k-points) to 14 s (bands at 210 k-points) on 4 vCPUs (Intel Xeon), summing to 50 s.", "BoltzTraP2, band interpolation and Boltzmann transport, 3 runs (3 atoms, 5 bands): from 6 s (98 irreducible k-points) to 7 s (560 irreducible k-points) on 4 vCPUs (AMD EPYC), summing to 20 s.", "Together these used 4.7 vCPU-minutes."]}}